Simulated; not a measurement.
{"material": "amorphous SiO₂/largely crystalline HfO₂ with an oxide layer of 75% Ra and 25% Ta", "family": "dipole layers between amorphous silica and largely crystalline hafnia", "design": {"dopant": "Ra", "codopant": "Ta", "share": 25}, "added_cations_1e14_per_cm2": {"Ra": 5.44, "Ta": 1.81}, "method": "Learned potentials made this structure. NEP89 quenched the two films, and PET-MAD relaxed them, and then, with every mass set to 25 u, melted the middle of the stack at 5000 K, held it at 3200 K for 4.5 ps, cooled it to 1400 K in 9 ps and then to 100 K, and relaxed it. r²SCAN at 500 eV (PAW, Γ point, dipole correction) then relaxed it for up to 12 steps, towards 0.12 eV/Å. Atoms tagged 0 stayed where the potentials put them, and those tagged 2 moved as one body. The undoped stacks' and crystalline oxides' values were calculated beforehand in the DFT code, with the same PAW files. A threshold shift is the vacuum step of a blank, which is the same stack with a layer of HfO₂, less this stack's.", "check_against_measurements": "This method missed its check: for six elements, differences between mean shifts were 0.32 V off, where 0.25 was allowed and predicting no change gives 0.44. That supports a large change's direction, and not its size. The other quantities are unchecked. No measured shift was compared for Ra.", "limits": "There is no silicon channel, gate metal or fixed charge, and the layer was put at the interface by hand. The potentials have no explicit long-range electrostatics. PET-MAD's energies favour large dipoles more than r²SCAN's do, so it probably exaggerates differences between layers. The slab's free faces can set its gap. The melt's height is fixed by an assumed volume for each oxide, which the added thickness mostly repeats.", "note": "This is one small glass. Its step scatters from glass to glass by 0.6 to 1.2 V, depending on the layer, so only the mean of many is a prediction. A state's shares are as the DFT code divides it among the atoms, and another division would give other shares.", "zero_of_the_shifts": "The blank only adds HfO₂ to HfO₂, which should shift nothing, yet its vacuum step lies 0.26 ± 0.05 V from that of the stack with no layer, for an unknown cause. So the zero of these shifts is unsure by about that much, and those from the blank were mostly more negative than the measured ones.", "threshold_shift_of_all_cells_V": {"mean": -0.951, "standard_error": 0.089, "cells": 128, "mean_from_the_stack_with_no_layer": -0.686}, "r2SCAN": {"vacuum_step_hafnia_less_silica_eV": 0.993, "slab_gap_eV": 2.751, "highest_filled_state_shares": {"Si": 0.0, "O": 0.94, "Hf": 0.04, "Ra": 0.02, "Ta": 0.0}, "lowest_empty_state_shares": {"Si": 0.24, "O": 0.66, "Hf": 0.0, "Ra": 0.09, "Ta": 0.01}, "threshold_shift_V": -2.234, "largest_force_left_eV_per_angstrom": 0.118, "dopants": {"Ra": {"effective_coordination_number": 5.35, "oxygen_bond_angstrom": 2.769, "share_of_its_oxygens_on_Si": 0.3, "share_of_its_oxygens_on_Hf": 0.52}, "Ta": {"effective_coordination_number": 4.07, "oxygen_bond_angstrom": 1.871, "share_of_its_oxygens_on_Si": 0.22, "share_of_its_oxygens_on_Hf": 0.33}}, "Si_O_Si_bridges": 45, "oxygens_on_one_Si": 6, "O_O_bonds": 0}, "structure_from_the_learned_potentials": {"cell_angstrom": [10.5, 10.5, 30.0], "elements": "Si Si O O O O Si Si O Si Si Si O O Si O O O O O Si Si Si O Si Si O O Si Si O Si O O O O O Si Si O O O O O O O O O O O Si O Si O O O Si O O O Si O O O O O O O O Si Si O O O O O Hf Hf Hf O O O Hf O O O O O Hf O Hf O Hf O O O O Hf O O Hf O Hf Hf Hf O O Hf Hf O Hf O O O O O Hf O O O O O Hf Hf Hf O Hf O Hf O O O O O O Hf O O O O O Hf O Hf O O O O Ra O Ra Ra O O Ta O Ra O O Ra Ta O Ra", "tags": "1110111010001000001010101001111100010000111001100100101001011110011001011121111112121222212121211222122211121122221211122121211222111122222211211111111111111111111", "positions_angstrom": [[4.48, 2.447, 11.021], [9.439, 1.468, 9.249], [2.483, 5.886, 9.67], [2.651, 1.291, 7.254], [3.274, 1.628, 10.291], [10.246, 8.236, 11.094], [6.775, 5.913, 9.872], [8.625, 1.405, 6.144], [0.022, 5.494, 10.642], [2.862, 2.906, 7.184], [1.826, 6.92, 8.537], [10.411, 3.842, 6.094], [5.218, 5.65, 9.365], [6.499, 3.457, 7.417], [7.624, 4.631, 7.462], [4.256, 3.054, 6.263], [7.015, 5.874, 6.638], [8.949, 10.359, 5.722], [8.336, 1.541, 10.438], [7.37, 8.236, 5.596], [0.515, 9.284, 10.088], [3.783, 0.12, 7.291], [3.758, 4.844, 9.566], [3.461, 9.398, 6.26], [10.391, 6.729, 11.728], [7.291, 8.768, 8.802], [8.755, 1.414, 7.787], [1.019, 3.274, 11.812], [1.467, 2.791, 13.328], [10.328, 3.869, 10.89], [1.744, 10.074, 10.741], [8.054, 5.067, 12.516], [2.096, 7.242, 5.391], [6.136, 8.044, 7.912], [7.091, 1.838, 5.658], [4.64, 1.987, 12.585], [9.135, 4.276, 7.007], [0.604, 6.722, 5.878], [6.324, 7.329, 6.448], [3.176, 3.6, 8.643], [2.264, 1.343, 13.207], [5.836, 1.946, 10.28], [10.262, 2.864, 9.587], [7.843, 4.937, 9.025], [9.776, 2.42, 5.512], [0.987, 0.803, 19.118], [1.27, 8.321, 9.06], [1.421, 3.504, 6.677], [3.222, 7.095, 7.714], [8.944, 3.874, 11.787], [3.409, 7.758, 6.236], [8.639, 8.682, 7.843], [6.92, 0.735, 10.439], [4.869, 7.239, 5.727], [7.26, 7.549, 9.976], [10.0, 7.893, 5.613], [8.78, 8.806, 6.194], [4.01, 10.127, 11.618], [7.026, 10.352, 9.05], [6.867, 5.513, 11.452], [3.747, 0.653, 12.99], [0.206, 2.75, 14.277], [4.119, 4.02, 10.945], [5.224, 0.85, 7.067], [3.758, 9.966, 8.752], [1.192, 6.697, 12.716], [6.736, 0.816, 15.306], [0.204, 5.249, 5.258], [0.657, 6.54, 7.495], [3.206, 0.015, 10.221], [5.748, 2.313, 6.546], [10.129, 10.498, 9.487], [0.941, 7.567, 19.077], [3.488, 0.792, 18.948], [7.983, 2.434, 24.737], [2.117, 9.376, 17.309], [7.587, 5.965, 19.175], [4.927, 4.211, 20.591], [4.879, 7.659, 20.592], [6.21, 4.172, 19.008], [3.452, 4.203, 18.997], [2.734, 5.938, 24.731], [10.099, 7.69, 20.607], [10.425, 2.436, 24.68], [9.47, 0.417, 15.795], [7.985, 5.932, 24.732], [2.727, 9.437, 24.734], [10.379, 7.689, 22.723], [9.13, 7.685, 24.31], [3.732, 5.905, 20.923], [6.543, 9.433, 23.21], [1.038, 2.487, 21.079], [9.131, 0.682, 24.312], [6.223, 7.672, 19.084], [7.656, 4.18, 22.92], [6.27, 2.454, 21.026], [0.996, 9.424, 21.0], [3.877, 0.685, 24.31], [5.129, 0.684, 22.725], [7.658, 0.681, 22.924], [2.311, 2.443, 19.504], [5.13, 7.683, 22.723], [3.877, 7.686, 24.307], [3.88, 4.186, 24.311], [10.115, 0.666, 20.576], [6.267, 5.9, 21.002], [1.034, 5.892, 21.07], [1.294, 5.938, 23.204], [7.492, 9.366, 19.37], [0.961, 4.166, 19.019], [6.543, 5.932, 23.209], [7.657, 7.685, 22.922], [5.129, 4.184, 22.727], [10.381, 0.685, 22.724], [8.781, 7.74, 18.975], [10.426, 5.937, 24.677], [2.322, 5.926, 19.505], [8.977, 9.464, 20.795], [3.755, 2.447, 20.883], [2.407, 7.689, 22.916], [2.408, 0.688, 22.918], [6.212, 0.68, 19.035], [6.542, 2.431, 23.21], [7.528, 2.465, 19.368], [1.291, 9.438, 23.204], [9.004, 2.374, 20.806], [4.88, 0.686, 20.582], [10.421, 9.438, 24.679], [1.294, 2.437, 23.207], [2.732, 2.437, 24.736], [1.235, 6.059, 15.617], [8.758, 4.135, 19.089], [9.018, 5.949, 20.754], [7.782, 5.721, 17.18], [5.168, 9.433, 24.677], [9.13, 4.182, 24.307], [5.174, 2.433, 24.684], [5.176, 5.937, 24.683], [7.979, 9.434, 24.742], [2.408, 4.187, 22.92], [3.454, 7.578, 19.038], [10.112, 4.185, 20.624], [10.38, 4.183, 22.721], [2.235, 9.444, 19.278], [8.719, 0.659, 18.833], [7.472, 4.592, 13.898], [9.047, 6.407, 12.602], [3.777, 9.453, 20.69], [10.389, 8.396, 16.67], [2.502, 4.007, 13.837], [5.917, 4.493, 16.172], [4.522, 9.89, 16.693], [7.392, 9.412, 17.256], [3.852, 6.65, 14.338], [2.226, 5.878, 14.112], [4.231, 10.184, 14.131], [5.775, 8.293, 12.86], [6.869, 10.354, 11.758], [7.667, 2.515, 17.235], [8.486, 1.502, 13.409], [7.917, 0.646, 16.723], [6.26, 9.437, 21.044], [9.978, 4.012, 16.688]]}, "structure_after_r2SCAN": {"cell_angstrom": [10.5, 10.5, 30.0], "elements": "Si Si O O O O Si Si O Si Si Si O O Si O O O O O Si Si Si O Si Si O O Si Si O Si O O O O O Si Si O O O O O O O O O O O Si O Si O O O Si O O O Si O O O O O O O O Si Si O O O O O Hf Hf Hf O O O Hf O O O O O Hf O Hf O Hf O O O O Hf O O Hf O Hf Hf Hf O O Hf Hf O Hf O O O O O Hf O O O O O Hf Hf Hf O Hf O Hf O O O O O O Hf O O O O O Hf O Hf O O O O Ra O Ra Ra O O Ta O Ra O O Ra Ta O Ra", "tags": "1110111010001000001010101001111100010000111001100100101001011110011001011121111112121222212121211222122211121122221211122121211222111122222211211111111111111111111", "positions_angstrom": [[4.513, 2.43, 11.011], [9.453, 1.454, 9.247], [2.511, 5.891, 9.655], [2.651, 1.291, 7.254], [3.307, 1.629, 10.258], [10.25, 8.215, 11.046], [6.791, 5.903, 9.894], [8.625, 1.405, 6.144], [0.024, 5.487, 10.51], [2.862, 2.906, 7.184], [1.826, 6.92, 8.537], [10.411, 3.842, 6.094], [5.236, 5.64, 9.355], [6.499, 3.457, 7.417], [7.624, 4.631, 7.462], [4.256, 3.054, 6.263], [7.015, 5.874, 6.638], [8.949, 10.359, 5.722], [8.365, 1.53, 10.431], [7.37, 8.236, 5.596], [0.516, 9.279, 10.067], [3.783, 0.12, 7.291], [3.778, 4.835, 9.574], [3.461, 9.398, 6.26], [10.416, 6.685, 11.648], [7.291, 8.768, 8.802], [8.755, 1.414, 7.787], [1.094, 3.294, 11.708], [1.499, 2.775, 13.242], [10.376, 3.857, 10.818], [1.731, 10.098, 10.703], [8.117, 5.004, 12.479], [2.096, 7.242, 5.391], [6.136, 8.044, 7.912], [7.091, 1.838, 5.658], [4.69, 1.947, 12.55], [9.135, 4.276, 7.007], [0.604, 6.722, 5.878], [6.324, 7.329, 6.448], [3.176, 3.6, 8.643], [2.3, 1.332, 13.118], [5.864, 1.959, 10.234], [10.306, 2.833, 9.519], [7.843, 4.937, 9.025], [9.776, 2.42, 5.512], [1.199, 0.742, 19.061], [1.289, 8.33, 9.032], [1.421, 3.504, 6.677], [3.222, 7.095, 7.714], [8.986, 3.849, 11.677], [3.409, 7.758, 6.236], [8.639, 8.682, 7.843], [6.939, 0.741, 10.445], [4.869, 7.239, 5.727], [7.265, 7.539, 9.957], [10.0, 7.893, 5.613], [8.78, 8.806, 6.194], [4.013, 10.101, 11.59], [7.026, 10.352, 9.05], [6.894, 5.491, 11.46], [3.779, 0.626, 12.978], [0.209, 2.745, 14.14], [4.141, 4.007, 10.934], [5.224, 0.85, 7.067], [3.758, 9.966, 8.752], [1.258, 6.635, 12.553], [6.677, 0.883, 15.48], [0.204, 5.249, 5.258], [0.657, 6.54, 7.495], [3.213, 0.02, 10.23], [5.748, 2.313, 6.546], [10.133, 10.471, 9.422], [1.153, 7.513, 18.994], [3.71, 0.75, 18.846], [8.176, 2.383, 24.646], [2.256, 9.339, 17.23], [7.788, 5.928, 19.108], [5.119, 4.159, 20.507], [5.068, 7.611, 20.498], [6.427, 4.108, 18.956], [3.687, 4.15, 18.888], [2.926, 5.887, 24.639], [10.315, 7.636, 20.521], [10.618, 2.386, 24.589], [9.454, 0.389, 15.613], [8.178, 5.881, 24.641], [2.92, 9.386, 24.643], [10.572, 7.638, 22.632], [9.323, 7.634, 24.218], [3.923, 5.854, 20.825], [6.736, 9.382, 23.118], [1.25, 2.446, 20.986], [9.324, 0.632, 24.221], [6.425, 7.639, 19.017], [7.849, 4.129, 22.829], [6.47, 2.392, 20.94], [1.196, 9.37, 20.917], [4.07, 0.634, 24.219], [5.322, 0.633, 22.634], [7.851, 0.63, 22.832], [2.52, 2.391, 19.41], [5.323, 7.632, 22.632], [4.07, 7.635, 24.216], [4.072, 4.135, 24.22], [10.317, 0.61, 20.503], [6.456, 5.852, 20.914], [1.244, 5.843, 20.977], [1.486, 5.887, 23.112], [7.707, 9.308, 19.311], [1.181, 4.128, 18.919], [6.736, 5.881, 23.117], [7.85, 7.634, 22.83], [5.322, 4.133, 22.636], [10.574, 0.634, 22.633], [8.99, 7.694, 18.915], [10.619, 5.886, 24.586], [2.528, 5.877, 19.4], [9.181, 9.411, 20.738], [3.953, 2.396, 20.791], [2.6, 7.638, 22.824], [2.601, 0.637, 22.827], [6.434, 0.636, 18.916], [6.735, 2.38, 23.119], [7.765, 2.442, 19.32], [1.484, 9.387, 23.113], [9.225, 2.331, 20.74], [5.088, 0.639, 20.464], [10.614, 9.387, 24.588], [1.487, 2.386, 23.115], [2.925, 2.386, 24.644], [1.381, 6.1, 15.491], [8.973, 4.111, 19.033], [9.227, 5.907, 20.688], [7.925, 5.707, 17.124], [5.361, 9.382, 24.586], [9.323, 4.131, 24.216], [5.367, 2.382, 24.592], [5.369, 5.886, 24.592], [8.172, 9.383, 24.651], [2.601, 4.136, 22.829], [3.686, 7.514, 18.911], [10.342, 4.148, 20.527], [10.573, 4.132, 22.63], [2.418, 9.404, 19.172], [8.929, 0.598, 18.773], [7.597, 4.422, 13.842], [9.099, 6.348, 12.552], [3.98, 9.401, 20.575], [10.472, 8.364, 16.619], [2.548, 3.959, 13.762], [6.047, 4.202, 16.293], [4.761, 9.596, 16.699], [7.614, 9.329, 17.199], [3.932, 6.62, 14.095], [2.306, 5.84, 13.97], [4.275, 10.172, 14.114], [5.728, 8.274, 12.842], [6.876, 10.368, 11.752], [7.932, 2.516, 17.206], [8.326, 1.652, 13.472], [8.033, 0.617, 16.726], [6.456, 9.405, 20.957], [10.072, 4.096, 16.58]]}, "run_times": ["melt and quench of 2 cells with the learned potential PET-MAD, 64 runs (163 atoms): 2,093 to 5,482 s each on 4 vCPUs (AMD EPYC, Intel Xeon).", "r²SCAN relaxation, 128 runs (163 atoms): 359 to 2,235 s each on 16 vCPUs (AMD EPYC, Intel Xeon).", "HSE06 single point, 4 runs (163 atoms): 521 to 1,198 s each on 16 vCPUs (AMD EPYC, Intel Xeon)."]}